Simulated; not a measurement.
{"fragment": "RuH2(PF3)", "formula": "RuPH2F3", "face": "RuAl(100)", "about": "Part of a network of reactions for the thermal atomic layer deposition of RuAl on itself. The slab was cut from the crystal at rev-vdW-DF2's lattice (a = 2.993 Å), and is 8.8 Å thick, with its lowest 57% of atoms held and Al outermost. In rev-vdW-DF2 it had the lowest surface energy of 8 endings of 5 low-index faces that aren't polar, each in its smallest cell, at chemical potentials midway between those of the film's equilibria with its two neighbouring solids. In rev-vdW-DF2's tests of this slab with Cl, CO and an adatom, a finer k-mesh than the energies' moved an energy of adsorption by up to 0.02 eV (0.9%), a wider cell (where the site was the same) by 0.02 eV (0.9%), and more held layers by 0.02 eV (1.2%), where the percentages are of those energies' mean size.", "method": "Plane-wave PAW DFT. rev-vdW-DF2 made the structures and vibrations, from starts that learned potentials proposed, and r²SCAN+rVV10, optB88-vdW and RPBE are single points on those structures. optB88-vdW is close kin to rev-vdW-DF2, so their agreement shows little, and RPBE has no dispersion, so it binds large fragments too weakly. A star marks what is adsorbed. Each fragment is alone in its cell on a clean face, where a film that grows is crowded and rough. Energies are electronic, with no zero-point energy unless they say so. The slab is Al48Ru36, with its lowest 48 atoms held, in a cell of 1.07 nm² by 27.5 Å, with a dipole correction. Its k-mesh is 2×2 shifted for structures and 3×3 for energies, which are extrapolated from a Gaussian smearing of 0.2 eV. Each energy had a search for lower electronic states. rev-vdW-DF2's also tested for a magnet, and the other methods have spin only where it found one. Free molecules and solids were relaxed in rev-vdW-DF2 too, in cells and meshes of their own, and each method has one cutoff for them and the slab. Atoms count as bonded within 1.22 times the sum of their covalent radii plus 0.1 Å, and hollows of different stacking aren't told apart. Wavenumbers are with the slab held still, so by the reduced mass the stretch of a bond to one of its atoms is too low, by up to about half where that atom is much the lighter.", "search": "The learned potential PET-MAD relaxed 112 starts, which were made by docking it at random sites. It then tried 96 changes to the lowest. Another learned potential relaxed 144 more starts. DFT relaxed 4 of the proposed structures.", "known_errors": ["Against 9 binding energies of H, O and small molecules on Ru, Rh and Ir, derived from measurements, the mean absolute error was 0.33 eV (29% of the mean size) in rev-vdW-DF2, 0.49 (43%) in r²SCAN+rVV10, 0.33 (29%) in optB88-vdW and 0.29 (25%) in RPBE. In rev-vdW-DF2, all of them were too strong. RPBE's error is mostly that of NH₃ and two alkanes, which it binds too weakly or not at all. In rev-vdW-DF2, 7 differences between them of over 0.2 eV (0.61 on average) were 25% off, and 100% had the right sign. So rev-vdW-DF2 missed our pass mark (0.2 eV and 25%, with differences under 50% off and 85% right in sign). Trends between faces are barely tested. No measured case had a halogen, a precursor or a large ligand, or was on Mo or a compound.", "In all 26 whole reactions that were checked against tabulated enthalpies (of metal halides, carbonyls and RuO₄), all four methods put the way from the gaseous precursor to the film too far uphill, by a mean 1.6 to 1.9 eV a molecule (47% to 57% of the mean size). Their spread doesn't show this error, and how it's shared among the steps is unknown.", "A random 75 early fragments were searched again, about three times as hard and from another seed. In rev-vdW-DF2 that found a state over 0.1 eV lower (3% of a mean formation energy) in 6 of them, by at most 0.8 eV. The larger ones among them had had about 50 to 65 starts on PET-MAD, where later ones have 112."], "first_starts_that_became_something_else_on_PET-MAD": {"RuH2(PF2)* + F*": 43, "RuH2(PF)* + 2 F*": 12, "RuH2PF* + 2 F*": 4, "RuH(PF2)* + F* + H*": 3, "others": 7}, "formation_energy_eV": {"reaction": "Ru(solid) + 3 HF(g) + PH3(g) → RuH2(PF3)* + 2 H2(g)", "rev-vdW-DF2": -3.39, "r²SCAN+rVV10": -3.62, "optB88-vdW": -3.63, "RPBE": -2.83, "range": "0.80 eV, 24% of their mean size (0.24 eV without RPBE)", "signs": "agree"}, "in_rev-vdW-DF2": {"bonded": "Ru to 4 Al and 1 Ru; H to 1 Al (×2)", "bonds_to_the_slab_Å": {"Ru1–Al(s)": [2.44, 2.56, 2.56, 2.71], "Ru1–Ru(s)": [3.02], "H6–Al(s)": [1.78], "H7–Al(s)": [1.78]}, "own_bonds_Å": {"Ru1–P3": 2.18, "F2–P3": 1.59, "P3–F4": 1.59, "P3–F5": 1.59, "Ru1–H6": 1.73, "Ru1–H7": 1.73}, "bader_charge_e": -2.08, "bader_charges_e": {"Ru1": -0.93, "F2": -0.8, "P3": 2.31, "F4": -0.8, "F5": -0.8, "H6": -0.53, "H7": -0.53}, "work_function_eV": {"clean": 3.36, "with_it": 4.66}, "d_band_centre_of_the_bonded_atoms_when_clean_eV": -1.24, "largest_move_of_a_slab_atom_Å": 0.16, "wavenumbers_cm-1": "15 19 32 103 117 143 198 219 295 346 347 387 495 571 787 789 809 1098 1204 1481 1686", "structure_Å": "Ru1 0.00 0.00 1.66; F2 1.66 1.53 4.01; P3 0.91 0.18 3.63; F4 2.10 -0.80 4.02; F5 0.10 0.03 4.98; H6 0.20 -1.70 1.89; H7 -0.44 1.65 1.89; Ru(s) -0.15 -0.03 -1.36; Al(s) 1.89 0.38 0.15; Al(s) -2.15 -0.43 0.07; Al(s) 0.27 -2.04 0.14; Al(s) -0.54 1.99 0.14"}, "run_times": ["a search for a fragment's poses with the learned potential PET-MAD (91 atoms): 1,141 s on 16 vCPUs (Intel Xeon).", "relaxations with a learned potential, and not DFT (91 atoms): 28 s on one shared H100.", "rev-vdW-DF2 relaxation of a slab, 5 runs (84 to 91 atoms): 28 to 567 s each on 16 vCPUs (AMD EPYC, Intel Xeon).", "rev-vdW-DF2 single point on a slab, with a search for lower electronic states, 3 runs (84 to 91 atoms): 16 to 265 s each on 16 vCPUs (AMD EPYC).", "r²SCAN+rVV10 single point on a slab, with a search for lower electronic states, 2 runs (84 to 91 atoms): 105 to 354 s each on 16 vCPUs (AMD EPYC, Intel Xeon).", "optB88-vdW single point on a slab, with a search for lower electronic states, 2 runs (84 to 91 atoms): 30 to 51 s each on 16 vCPUs (AMD EPYC).", "RPBE single point on a slab, with a search for lower electronic states, 2 runs (84 to 91 atoms): 25 to 85 s each on 16 vCPUs (AMD EPYC, Intel Xeon).", "rev-vdW-DF2 force constants of an adsorbate by finite differences in the DFT code, 2 runs (91 atoms): 247 to 769 s each on 16 vCPUs (AMD EPYC, Intel Xeon)."]}